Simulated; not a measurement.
{"formula": "EuCu4Al8", "space_group": "I4/mmm", "property": "surface energy and work function", "of": {"face": "(1 0 1)", "terminations": ["half a plane of Al, with Al at 0.31 Å and Cu2Al2 at 0.98 Å beneath it as cut", "half a plane of Al, with EuCu2Al2 at 1.23 Å beneath it as cut"]}, "method": {"name": "r²SCAN on a slab", "program": "dft", "known_error": "In our r²SCAN tests on four faces of Fe and Ni, work functions were 0.25 to 1.0 eV too low, and Fe's mean surface energy matched measurement; other magnets' are untested."}, "notes": ["The slab was started in the crystal's magnetic order, and no other was tried at the face.", "The surface stress is rough: in our test on one face of a metal, it went from 0.8 to 1.9 N/m with the mesh and the thickness.", "The moments are sizes, for each element's outermost atoms, however deep those lie. Each is within a sphere whose radius is about 0.4 of its atom's shortest bond, so a change in that bond at the face changes the value by that alone.", "The cut leaves half of one plane on each side, and a face that ends in a whole plane can have very different values.", "The cut breaks 22.4 Al–Al (2.75 to 3.18 Å), 17.9 Cu–Al (2.56 to 2.69 Å), 11.2 Eu–Al (3.06 to 3.21 Å), 4.5 Cu–Cu (2.55 Å) and 4.5 Eu–Cu (3.36 Å) bonds per nm², for the two new faces together.", "The slab's two sides differ, so its energy and stress are their means, and any pair of numbers is in the order of the terminations.", "The slab is bare and stoichiometric. A learned potential (PET-OMat) chose its cut and starting positions, from which r²SCAN relaxed it, with its middle held. A reconstruction may have been missed, and no other thickness was tried.", "The remaining notes are on the crystal's structure and ground state.", "r²SCAN puts Eu's filled 4f levels too high, which narrows the gap of a compound of divalent Eu or closes it, and its volume can be 5% too small. It also binds trivalent Eu too weakly, by about 0.6 eV for each Eu atom beyond its usual error, in our test against measurement.", "r²SCAN can choose the wrong magnetic order in a metal."], "values": {"mean_surface_energy_J_per_m2": 1.31, "work_function_eV": [4.33, 3.85], "mean_tensile_surface_stress_averaged_over_directions_N_per_m": 1.4, "outer_atoms_move_out_from_slab_middle_A": [{"Al": -0.13}, {"Al": -0.11}], "moment_within_spheres_of_topmost_atoms_μB": [{"Eu": 6.72}, {"Eu": 6.82}], "their_moment_within_spheres_in_the_crystal_μB": [{"Eu": 6.73}, {"Eu": 6.73}]}, "structure": {"cell": {"a": 8.793, "c": 5.109}, "sites": [["Eu", "2a", 0, 0, 0], ["Cu", "8f", 0.25, 0.25, 0.25], ["Al", "8i", 0.3482, 0, 0], ["Al", "8j", 0.2788, 0.5, 0]], "relaxed_in": "r²SCAN", "starting_structure": "a calculated one from the Materials Project", "slab": {"atoms": 78, "thickness_A": 13.3, "surface_cell": {"a": 8.79, "b": 10.17, "gamma": 90.0}}}, "ground_state": {"method": "r²SCAN", "program": "dft", "energy_above_hull_meV_per_atom": 0, "magnetic_order": "antiferromagnetic"}, "notes_on_the_results": {"notes": ["Another cut of this face gives 1.27 J/m², as the mean of its two sides."]}, "run_times": {"this_property": ["The learned potential PET-OMat, first guess at the structure, which DFT may not use (26 atoms): 10 s on 4 vCPUs (AMD EPYC).", "The learned potential PET-OMat, screening and relaxations of candidate slabs, 4 runs: from 44 s (at most 96 atoms, 1 face) to 2.1 min (at most 155 atoms, 5 faces) on 16 vCPUs (Intel Xeon), summing to 5.2 min.", "r²SCAN relaxation in a fixed cell, 5 runs (spin-polarised, cell with vacuum): from 3.0 min (52 atoms, 24 k-points, 4 steps) to 8.4 min (78 atoms, 20 k-points, 4 steps) on 16 vCPUs (Intel Xeon), summing to 24 min.", "r²SCAN single point, 8 runs (spin-polarised): from 2.3 min (52 atoms, 55 k-points, cell with vacuum) to 15 min (78 atoms, 42 k-points, cell with vacuum) on 16 vCPUs (Intel Xeon), summing to 46 min.", "Together these used 20 vCPU-hours.", "These runs were for 5 cuts of its faces together."]}}